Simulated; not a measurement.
{"formula": "Au2GaTa2Se4", "space_group": "P3m1", "property": "a calculation that gave no result", "of": {"calculation": "a calculation of field gradients", "settings": {"element": "Au", "spin_orbit": false}}, "method": {"name": "a calculation of field gradients, for the crystal as relaxed in r²SCAN+rVV10", "program": "dft"}, "notes": ["The remaining notes are on the crystal's structure and ground state.", "The magnetic orders were compared without spin–orbit coupling, which is strong on Ta, and can change which is lowest."], "caution": "The crystal's structure or ground state is in some doubt; see the notes after the results.", "structure": {"cell": {"a": 3.419, "c": 18.513}, "sites": [["Au", "1a", 0, 0, 0], ["Au", "1a", 0, 0, 0.1812], ["Ga", "1b", "1/3", "2/3", 0.0899], ["Ta", "1a", 0, 0, 0.7612], ["Ta", "1b", "1/3", "2/3", 0.4122], ["Se", "1a", 0, 0, 0.3223], ["Se", "1a", 0, 0, 0.5016], ["Se", "1b", "1/3", "2/3", 0.671], ["Se", "1b", "1/3", "2/3", 0.8524]], "relaxed_in": "r²SCAN+rVV10", "starting_structure": "a calculated one from the Alexandria database"}, "ground_state": {"method": "r²SCAN+rVV10", "program": "dft", "energy_above_hull_meV_per_atom": 99, "magnetic_order": "antiferromagnetic", "kind_of_order_is_decided_in_this_method": false}, "notes_on_the_results": {"notes": ["The electrons settled in another state when they were calculated again.", "The remaining notes are on the crystal's structure and ground state.", "The magnetic order is undecided, since the lowest states are too close to rank with confidence. DFT often gives a metal weak moments that the real one lacks, so this one's may not be real.", "Spin–orbit coupling takes the ground state's largest spin moment from 0.34 to 0.23 μB."]}, "run_times": {"this_calculation": ["r²SCAN+rVV10 single point with electric field gradients, 2 runs (18 atoms, 441 k-points, spin-polarised, 800 eV cutoff): 14 to 17 min each on 16 vCPUs."]}}